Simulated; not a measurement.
{"formula": "La2Pd12P7", "space_group": "P-3", "property": "electric field gradients and quadrupole couplings", "method": {"name": "r²SCAN", "program": "dft", "known_error": "In our tests on 74 crystals, 83 quadrupole couplings of various elements lay typically 10% from the measured ones, and within 25% four times in five, though small ones can be far off."}, "notes": ["The gradients are for atoms at rest. Vzz is the tensor's principal value of largest size. A coupling is the size of eQVzz/h, for the isotope's tabulated quadrupole moment Q (Stone, IAEA, INDC(NDS)-0833, 2021). A site's number counts its element's sites in the structure's order."], "caution": "Some of these results are doubtful; see the notes after them.", "structure": {"cell": {"a": 9.734, "c": 4.113}, "sites": [["La", "2d", "1/3", "2/3", 0.2497], ["Pd", "6g", 0.0588, 0.4347, 0.7506], ["Pd", "6g", 0.1024, 0.2451, 0.2649], ["P", "1a", 0, 0, 0], ["P", "6g", 0.1117, 0.703, 0.7473]], "relaxed_in": "r²SCAN", "starting_structure": "a calculated one from the Alexandria database"}, "values": {"sites": {"La": {"Vzz_1e21_V_per_m2": -0.83, "asymmetry": 0.0, "Vzz_axis": "along c", "isotope": "139La", "quadrupole_coupling_size_MHz": 4.13, "highest_NQR_line_MHz": 0.884}, "Pd1": {"Vzz_1e21_V_per_m2": null}, "Pd2": {"Vzz_1e21_V_per_m2": null}, "P1": {"Vzz_1e21_V_per_m2": 1.96, "asymmetry": 0.0}, "P2": {"Vzz_1e21_V_per_m2": -2.38, "asymmetry": 0.75}}}, "ground_state": {"method": "r²SCAN", "program": "dft", "energy_above_hull_meV_per_atom": 21, "magnetic_order": "none"}, "notes_on_the_results": {"notes": ["In 10²¹ V/m², Vzz comes out as +3.08 (asymmetry 0.25) at Pd1 and +3.42 (asymmetry 0.42) at Pd2. That isn't given as a value, since it's what is left of large parts that cancel, on which our codes have disagreed.", "At P1 and P2, a coarser mesh of k-points may change the gradient by up to a quarter, or by 0.04 × 10²¹ V/m² where it is small."]}, "run_times": {"this_property": ["r²SCAN single point with electric field gradients, 2 runs (21 atoms): 17 s (300 k-points) and 47 s (648 k-points) on 16 vCPUs (Intel Xeon)."]}}